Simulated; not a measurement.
{"formula": "Cs2Ba3Cu2Sb2S10", "space_group": "C2/m", "property": "point defect", "of": {"defect": "F on S's site", "site": ["S", "8j", 0.1677, 0.2554, 0.2267]}, "method": {"name": "DD-RSH-CAM supercell at one k-point, with the atoms held where r²SCAN+rVV10 left them after a search in PBEsol, and corrected for its size", "program": "VASP 6.6.1, with our DFT code for the band gap and the permittivities, and pydefect 0.10.1 for the correction", "known_error": "Seventeen donors' levels were 0.19 eV from measured ones on average, but the six deeper than 0.1 eV were 0.4 off and the worst 1.7."}, "notes": ["Charges from +3 to −3 were calculated, in a supercell of 57 atoms whose images lie 9.9 Å apart. There, at one mean-value k-point, away from Γ, VASP relaxed 24 defect structures with PBEsol, and then, with r²SCAN+rVV10, the best at each charge that the defect held. A relaxation stops, often at its first step in the second functional, once it is predicted to gain under 4 meV more in the first or 8 meV in the second, and that gain is counted. One that runs out of steps may have up to 50 meV left. The size correction (after Kumagai and Oba) uses a static permittivity of 10.0 to 14.6 by axis. Of three sites it is on the one that is lowest at a charge of +1, by 0.06 and 0.68 eV in PBEsol. Its other charges were started only there, and on another site its levels may differ.", "Only the nearest neighbours are listed, so longer bonds may be left out.", "The remaining notes are on the crystal's structure and ground state.", "r²SCAN+rVV10 puts Cu's and Ag's filled d levels too high, so such a compound's gap is typically 0.6 to 1.1 eV too narrow, and can close."], "caution": "Some of these results are doubtful; see the notes after them.", "structure": {"cell": {"a": 16.109, "b": 7.41, "c": 9.362, "beta": 116.67}, "sites": [["Cs", "4i", 0.2888, 0, 0.0665], ["Ba", "2a", 0, 0, 0], ["Ba", "4i", 0.1655, 0, 0.5117], ["Cu", "4h", 0, 0.2923, 0.5], ["Sb", "4i", 0.4336, 0, 0.7772], ["S", "4i", 0.3844, 0, 0.4906], ["S", "8j", 0.063, 0.1448, 0.7359], ["S", "8j", 0.1677, 0.2554, 0.2267]], "relaxed_in": "r²SCAN+rVV10", "starting_structure": "a calculated one from the Open Quantum Materials Database"}, "values": {"host_band_gap_eV": 3.09, "stable_charges": [1, -1, -3], "further_charges_may_be_stable": true, "transition_levels": [{"charges": "+1/-1", "above_valence_band_eV": 1.39, "below_conduction_band_eV": 1.7}, {"charges": "-1/-3", "above_valence_band_eV": 2.33, "below_conduction_band_eV": 0.76}]}, "ground_state": {"method": "r²SCAN+rVV10", "program": "our DFT code", "energy_above_hull_meV_per_atom": 0, "magnetic_order": "none"}, "notes_on_the_results": {"notes": ["VASP then ran DD-RSH-CAM on five of the defect's structures and on the perfect cell, with the atoms held. Those are the states that were stable in r²SCAN or might become so, and the hybrid hasn't tested any other charge. The valence-band top is the perfect cell's highest level, moved by r²SCAN's step from its k-point to the true top, and the gap of 3.1 eV is DD-RSH-CAM's by our DFT code. These values leave out spin–orbit coupling, which hardly changes the ground state's gap. DD-RSH-CAM's share of exact exchange falls from 100% at short range to 18% at long range, which is the inverse of the crystal's electronic permittivity, and is half way between at 0.4 Å. In our tests DD-RSH-CAM gives Cu₂O its measured gap, but makes those of CuCl, CuBr and CuI 0.5 to 0.8 eV too wide.", "As the Fermi level rises through the gap, the defect's charge goes from +1 to −1, then −3. (+1/−1) lies 1.39 eV above the valence-band top and 1.70 eV below the conduction-band bottom. It takes more than one electron at once (negative U), and there the charge 0 lies 0.26 eV higher. (−1/−3) lies 2.33 eV above the valence-band top and 0.76 eV below the conduction-band bottom. It takes more than one electron at once, but there the charge −2 lies 0.08 eV higher, so near that a negative U isn't shown.", "Counting from the valence-band top, the study from r²SCAN+rVV10's energies, in HSE06's gap of 2.4 eV, has (+1/−1) at 0.86 eV; (−1/−2) at 1.58 eV; (−2/−3) at 1.73 eV. That puts (+1/−1) 1.55 eV, (−1/−2) 0.83 eV and (−2/−3) 0.68 eV below HSE06's conduction-band bottom.", "At a charge of +1, it has 1 Sb at 2.10 Å, where S had 1 Sb at 2.43 Å, and lies 0.7 Å off the site. At a charge of −1, it has 2 Ba at 2.57 to 2.62 Å and 1 Sb at 2.90 Å, where S had 1 Sb at 2.43 Å, and lies 0.7 Å off the site, and one S atom has moved 0.9 Å towards the defect's site. At a charge of −3, it has 1 Ba at 2.52 Å, 2 Cs at 2.94 to 3.01 Å and 1 Sb at 2.95 Å, where S had 1 Sb at 2.43 Å, and lies 0.9 Å off the site, and 3 S atoms have moved 0.7 to 0.9 Å off their sites.", "At a charge of −2, DD-RSH-CAM leaves a force of 1.2 eV/Å, net of any in the perfect cell, on an atom of a localised state that misses being stable by 0.08 eV, so that state might gain up to some tenths of an eV by relaxing.", "In the study in r²SCAN, the last electron at a charge of −3 is bound hardly more deeply, if at all, than one that traps itself in the perfect crystal, which gains 0.77 eV with its self-interaction avoided. So it may belong or pass to the host, and that charge may not be stable."]}, "run_times": {"this_property": ["Our DFT code, r²SCAN DFPT permittivity and Born charges with their ground state (19 atoms, 36 k-points, further k-points of its own for the field's response): 53 s on 16 vCPUs (AMD EPYC).", "Our DFT code, RPA@r²SCAN dielectric matrix at one q-point with its ground state (19 atoms, 3 k-points, 2,083 empty bands, 150 eV screening cutoff): 2.4 min on 16 vCPUs (Intel Xeon).", "Our DFT code, DD-RSH-CAM single point (19 atoms, 3×3×3 k-mesh): 5.9 min on 16 vCPUs (Intel Xeon).", "Our DFT code, DD-RSH-CAM's screened stand-in single point with band energies (19 atoms, 3×3×3 k-mesh, bands at 3 k-points): 12 min on 16 vCPUs (Intel Xeon).", "Our DFT code, r²SCAN single point (19 atoms, 3×3×3 k-mesh): 12 s on 4 vCPUs (AMD EPYC).", "Our DFT code, r²SCAN single point (19 atoms, 100 k-points): 11 s on 16 vCPUs (AMD EPYC).", "Our DFT code, r²SCAN single point with band energies, 3 runs (19 atoms, 3×3×3 k-mesh): from 11 s (bands at 17 k-points) to 16 s (bands at 68 k-points) on 16 vCPUs (AMD EPYC), summing to 41 s.", "Our DFT code, HSE06 single point with band energies (19 atoms, 3×3×3 k-mesh, bands at 3 k-points): 3.1 min on 16 vCPUs (AMD EPYC).", "Our DFT code, r²SCAN single point with band energies (19 atoms, 36 k-points, bands at 4 k-points): 32 s on 4 vCPUs (Intel Xeon).", "Our DFT code, r²SCAN DFPT Γ-point phonons, permittivity and Born charges with their ground state (19 atoms, 36 k-points, further k-points of its own for the field's response): 64 s on 16 vCPUs (AMD EPYC).", "pydefect, finite-size charge corrections, 44 runs: 1 to 4 s each on 4 vCPUs (AMD EPYC), summing to 1.7 min.", "Its runs, timed or not, include those on the perfect crystal, and the semilocal search for the defect's structures."]}}